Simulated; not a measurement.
{"formula": "La8Al2Ge", "space_group": "C2/m", "property": "Bader charges", "method": {"name": "r²SCAN, with Bader's analysis of the density", "program": "our DFT code", "known_error": "In our tests on over 100 crystals, our DFT code's and VASP's mean charges of an element differed by 0.01 e in the median, and by about 0.3 e at most, in perchlorates, where our DFT code's match a calculation with all the electrons."}, "notes": ["Sites are numbered by element in the order of the structure's list, and are given only where an element's atoms differ by 0.05 e or more.", "A Bader charge is not an oxidation state: in a salt it's usually smaller, and in an alloy it also counts how the atoms share the space.", "Our own script averages the atoms' charges, and gives any maximum of the density on a bond between two like atoms of a non-metal or metalloid to those atoms.", "Electrons between the atoms, as in an electride, count as an atom's unless the density has a maximum there."], "values": {"mean_charges_e": {"La": 0.66, "Al": -1.69, "Ge": -1.91}, "charges_of_unlike_sites_e": {"La1": 0.46, "La2": 0.73, "La3": 0.71, "La4": 0.75}, "mean_basin_volumes_Å3": {"La": 29.9, "Al": 35.7, "Ge": 33.0}}, "structure": {"cell": {"a": 19.15, "b": 5.382, "c": 6.987, "beta": 107.4}, "sites": [["La", "4i", 0.0896, 0, 0.4567], ["La", "4i", 0.1555, 0, 0.9682], ["La", "4i", 0.2837, 0, 0.7143], ["La", "4i", 0.5006, 0, 0.2343], ["Al", "4i", 0.3288, 0, 0.2826], ["Ge", "2a", 0, 0, 0]], "relaxed_in": "r²SCAN", "starting_structure": "a calculated one from the Alexandria database"}, "ground_state": {"method": "r²SCAN", "program": "our DFT code", "energy_above_hull_meV_per_atom": 60, "magnetic_order": "none"}, "run_times": {"this_property": ["Our DFT code, r²SCAN single point with Bader charges (11 atoms, 280 k-points): 19 s on 16 vCPUs (AMD EPYC)."]}}